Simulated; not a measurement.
{"material": "amorphous Zn₅₁In₃₄Si₁₅ oxide", "family": "amorphous oxide semiconductors", "design": {"base": "Zn", "second": "Si", "second_percent": 15, "third": "In", "third_percent": 34, "fourth": null, "fourth_percent": 0}, "nominal_atomic_percent": {"In": 14.66, "O": 56.9, "Si": 6.47, "Zn": 21.98}, "method": "One cell of this glass, which learned potentials quenched from the melt and DFT then relaxed. One cell's values scatter about the glass's. Springs kept the hot anions from pairing. So fast a quench leaves more disorder than a real glass has, and the composition may really crystallise or unmix. VASP then calculated the cells in r²SCAN+rVV10 at one k-point, without spin. A cell counts as relaxed if no force is over 0.15 eV/Å. A learned potential proposes how the ions follow a strain or a field, and directions in which it slides are pinned. That can leave one cell's modulus a fifth too high. The moduli are Voigt's averages, an upper bound. Neighbours are counted within 1.32 times the cation's usual distance to its three nearest anions, and their means are over the cations. The mean bond length averages each kind of bond's median. The formation energy is from the elements' crystals and molecules, whose runs had their own cutoff and k-meshes, with no correction. The electrons' responses are plain r²SCAN's. The spectrum is of independent electrons on a finer mesh, with the empty bands raised by HSE06's shift. Tauc's line is fitted where α is 30,000 to 200,000 per cm, and no gap is given where it ends well below the cells' lowest transitions. The index is at 633 nm, from ε∞ in a finite field, with that spectrum's dispersion.", "check_against_measurements": {"summary": "Against measurements on dense films and bulk glasses of oxides and oxynitrides, this method's mean error, and its root-mean-square error in a change, were: density 1% low and 5% (45 cases); Young's modulus 18% low and 21% (29 cases); index 1% high and 3% (34 cases); dielectric constant κ 3% low and 37% (76 cases); Tauc gap 13% low and 23% (31 cases, and 1 with no value). Over amorphous materials of all sorts, they were 1% high and 2% for 50 bond lengths, and 1% high and 13% for 53 coordination numbers. No formation energy or thermal conductivity was compared.", "properties": {"density": {"bar": "met", "least_change_taken_as_resolved": "12%"}, "Young's modulus": {"bar": "missed, with an error in a change of 21% (23% among films), against a bar of 11% and 64% for predicting no change", "least_change_taken_as_resolved": "26%"}, "refractive index": {"bar": "missed, with an error in a change of 4.1% among films, against a bar of 3.5% and 19% for predicting no change", "least_change_taken_as_resolved": "7%"}, "dielectric constant κ": {"bar": "missed, with an error in a change of 37% (45% among films), against a bar of 15% and 90% for predicting no change", "least_change_taken_as_resolved": "57%"}, "mean bond length": {"bar": "missed, with an error in a change of 2.7% among films, against a bar of 2% and 22% for predicting no change", "least_change_taken_as_resolved": "4%"}, "mean coordination number": {"bar": "missed, with an error in a change of 13% (15% among films), against a bar of 10% and 69% for predicting no change", "least_change_taken_as_resolved": "17%"}}}, "atoms_in_the_cell": {"In": 16, "O": 58, "Si": 6, "Zn": 22}, "density_g_per_cm3": 5.62, "youngs_modulus_gpa": 81.647, "mean_coordination": 4.614, "mean_bond_length_angstrom": 2.017, "formation_energy_ev_per_atom": -1.879, "bulk_modulus_gpa": 87.003, "shear_modulus_gpa": 30.384, "failures": [], "structure_from_the_learned_potential": {"cubic_cell_side_angstrom": 10.932, "positions_angstrom": {"In": [[3.111, 6.575, 8.029], [9.429, 4.52, 10.482], [0.234, 6.196, 5.144], [9.951, 10.65, 3.435], [6.581, 0.179, 1.214], [4.239, 3.427, 2.665], [7.254, 9.714, 8.95], [4.065, 1.285, 5.622], [7.252, 10.347, 5.701], [7.331, 2.348, 7.591], [5.769, 7.799, 6.499], [2.17, 9.151, 5.744], [8.207, 5.7, 6.881], [3.383, 5.972, 0.386], [6.445, 5.668, 3.777], [9.52, 9.523, 0.259]], "O": [[0.351, 4.029, 1.557], [0.31, 3.604, 9.635], [5.356, 8.914, 8.351], [5.337, 2.549, 6.725], [4.433, 5.469, 3.358], [7.303, 6.835, 2.341], [9.574, 5.529, 8.538], [0.295, 0.984, 2.292], [9.247, 2.504, 4.098], [2.203, 9.958, 1.972], [6.498, 3.646, 3.01], [8.201, 3.685, 6.219], [6.063, 0.812, 4.635], [10.79, 4.105, 5.652], [7.271, 0.903, 10.324], [2.364, 2.193, 6.508], [3.782, 4.702, 7.216], [3.471, 10.394, 4.749], [1.498, 6.519, 1.603], [1.624, 7.663, 4.31], [4.336, 7.639, 0.912], [9.26, 10.251, 5.351], [8.152, 0.533, 2.525], [3.885, 2.636, 8.997], [6.113, 4.007, 8.505], [9.277, 8.99, 9.151], [1.437, 5.755, 6.865], [1.848, 6.108, 9.73], [10.357, 5.905, 3.132], [8.73, 2.83, 0.787], [3.316, 2.005, 3.734], [0.7, 0.441, 8.205], [2.8, 8.612, 8.777], [1.73, 4.965, 3.823], [0.644, 9.17, 10.698], [7.1, 6.465, 8.644], [7.648, 8.658, 7.082], [3.677, 7.481, 6.145], [7.169, 0.359, 7.574], [6.451, 5.941, 5.805], [3.231, 4.019, 0.928], [5.286, 9.796, 1.985], [0.839, 10.619, 4.668], [9.903, 0.634, 10.694], [4.712, 5.867, 9.626], [10.106, 8.851, 2.224], [8.786, 2.612, 9.172], [0.512, 8.875, 6.985], [2.133, 1.427, 10.632], [9.385, 6.908, 5.746], [9.715, 6.555, 0.187], [9.88, 1.843, 6.671], [3.599, 10.814, 7.565], [7.379, 9.218, 0.202], [6.183, 8.811, 4.749], [5.369, 2.025, 1.12], [7.108, 4.88, 10.753], [4.24, 10.475, 10.175]], "Si": [[3.99, 9.739, 8.72], [8.681, 1.653, 10.516], [4.618, 3.496, 7.848], [9.611, 3.032, 5.603], [6.229, 5.366, 9.465], [0.808, 5.293, 2.507]], "Zn": [[0.669, 7.22, 10.805], [0.034, 0.223, 6.334], [1.132, 0.127, 0.662], [7.328, 1.96, 3.692], [3.184, 6.41, 4.409], [5.047, 10.001, 3.817], [1.192, 8.432, 2.563], [4.087, 1.578, 10.655], [6.737, 3.446, 1.065], [8.849, 7.166, 9.385], [9.164, 7.051, 2.145], [10.168, 2.574, 2.333], [0.839, 9.481, 8.789], [2.442, 1.364, 8.318], [9.554, 8.646, 6.58], [6.161, 8.028, 1.379], [3.674, 9.438, 0.857], [2.101, 0.513, 3.391], [1.902, 3.937, 6.111], [10.673, 2.046, 8.561], [0.561, 5.155, 8.454], [1.618, 3.217, 0.152]]}}, "structure_relaxed_by_dft": {"cubic_cell_side_angstrom": 10.891, "positions_angstrom": {"In": [[3.079, 6.556, 8.002], [9.388, 4.512, 10.431], [0.227, 6.205, 5.148], [9.917, 10.615, 3.417], [6.544, 0.174, 1.206], [4.226, 3.435, 2.698], [7.228, 9.69, 8.916], [4.037, 1.261, 5.639], [7.219, 10.283, 5.664], [7.303, 2.338, 7.539], [5.737, 7.758, 6.502], [2.15, 9.108, 5.734], [8.161, 5.681, 6.863], [3.372, 5.929, 0.396], [6.432, 5.68, 3.795], [9.486, 9.494, 0.261]], "O": [[0.355, 4.007, 1.545], [0.297, 3.572, 9.595], [5.334, 8.875, 8.332], [5.316, 2.546, 6.695], [4.43, 5.485, 3.32], [7.292, 6.803, 2.338], [9.534, 5.51, 8.495], [0.301, 0.971, 2.257], [9.218, 2.478, 4.067], [2.217, 9.927, 1.973], [6.479, 3.656, 3.03], [8.152, 3.683, 6.158], [6.026, 0.79, 4.62], [10.747, 4.102, 5.613], [7.221, 0.891, 10.266], [2.346, 2.194, 6.521], [3.777, 4.71, 7.16], [3.458, 10.341, 4.758], [1.517, 6.481, 1.609], [1.614, 7.636, 4.288], [4.332, 7.597, 0.885], [9.226, 10.211, 5.325], [8.124, 0.523, 2.506], [3.89, 2.671, 8.982], [6.112, 4.02, 8.455], [9.275, 8.984, 9.101], [1.432, 5.737, 6.829], [1.838, 6.064, 9.698], [10.34, 5.87, 3.138], [8.684, 2.828, 0.782], [3.302, 2.006, 3.754], [0.674, 0.407, 8.153], [2.778, 8.599, 8.753], [1.765, 4.911, 3.822], [0.651, 9.131, 10.679], [7.071, 6.478, 8.623], [7.621, 8.619, 7.059], [3.654, 7.467, 6.133], [7.132, 0.352, 7.53], [6.383, 5.893, 5.822], [3.233, 3.975, 0.937], [5.28, 9.735, 1.982], [0.835, 10.575, 4.65], [9.858, 0.641, 10.633], [4.678, 5.846, 9.579], [10.072, 8.819, 2.218], [8.733, 2.623, 9.13], [0.514, 8.743, 6.962], [2.13, 1.41, 10.532], [9.297, 6.879, 5.673], [9.679, 6.533, 0.188], [9.821, 1.846, 6.646], [3.599, 10.807, 7.555], [7.359, 9.173, 0.186], [6.152, 8.725, 4.724], [5.358, 2.021, 1.15], [7.08, 4.879, 10.723], [4.259, 10.453, 10.154]], "Si": [[3.978, 9.716, 8.703], [8.627, 1.656, 10.465], [4.61, 3.512, 7.811], [9.567, 3.032, 5.565], [6.205, 5.367, 9.433], [0.83, 5.251, 2.514]], "Zn": [[0.668, 7.182, 10.768], [0.02, 0.233, 6.299], [1.147, 0.115, 0.636], [7.283, 1.953, 3.684], [3.191, 6.404, 4.405], [5.011, 9.932, 3.804], [1.195, 8.398, 2.543], [4.092, 1.612, 10.625], [6.708, 3.46, 1.083], [8.83, 7.162, 9.339], [9.148, 7.018, 2.152], [10.116, 2.554, 2.298], [0.796, 9.42, 8.755], [2.415, 1.374, 8.342], [9.519, 8.604, 6.544], [6.153, 7.98, 1.36], [3.672, 9.394, 0.852], [2.097, 0.524, 3.375], [1.898, 3.921, 6.015], [10.624, 2.019, 8.526], [0.562, 5.098, 8.398], [1.617, 3.201, 0.138]]}}, "run_times": ["melt and quench on the learned potential PET-MAD-S 1.6 (with VASP's single points, to correct its pressure), 6 runs (97 to 102 atoms): 2,631 to 3,732 s each on 16 vCPUs (AMD EPYC).", "r²SCAN+rVV10 relaxation in VASP, 6 runs (97 to 102 atoms): 929 to 5,928 s each on 16 vCPUs (AMD EPYC, Intel Xeon).", "r²SCAN response to a field in VASP, 4 runs (97 to 102 atoms): 1,695 to 3,689 s each on 16 vCPUs (AMD EPYC).", "r²SCAN+rVV10 force constants in VASP, 4 runs (97 to 102 atoms): 1,363 to 2,269 s each on 16 vCPUs (AMD EPYC, Intel Xeon).", "r²SCAN+rVV10 elastic constants in VASP, 6 runs (97 to 102 atoms): 2,084 to 3,559 s each on 16 vCPUs (AMD EPYC, Intel Xeon).", "HSE06 levels in VASP, 4 runs (97 to 102 atoms): 253 to 403 s each on 16 vCPUs (AMD EPYC, Intel Xeon).", "r²SCAN optical spectrum in VASP, 4 runs (97 to 102 atoms): 1,284 to 2,369 s each on 16 vCPUs (AMD EPYC, Intel Xeon)."]}